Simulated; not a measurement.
{"formula": "Y3Ir3In2Sn", "space_group": "Amm2", "property": "Mössbauer parameters", "of": {"nucleus": "119Sn"}, "method": {"name": "r²SCAN", "program": "dft", "known_error": "In our tests its isomer shifts missed 27 measured ones by 0.12 mm/s on average, and its splittings were typically a quarter off, and too large for tin(II)."}, "notes": ["The parameters are for atoms at rest. Velocities are for the γ ray of 23.87 keV. The splitting has the sign of eQVzz, for the excited level's tabulated quadrupole moment Q of −132 mb (Stone, IAEA, INDC(NDS)-0833, 2021).", "The isomer shift is against CaSnO₃ or SnO₂, from the density at the nucleus by a straight line that is fitted to the measured shifts of 27 sites. How well it ranks similar crystals hasn't been tested.", "Spin–orbit coupling is left out, which can move the gradients at and beside Ir, In and Sn. In our tests it moved some heavy elements' by next to nothing, and Bi's in Bi₂Se₃ by over half."], "values": {"sites": {"Sn": {"isomer_shift_mm_per_s": 1.62, "quadrupole_splitting_mm_per_s": -0.11, "Vzz_1e21_V_per_m2": 1.32, "asymmetry": 0.17, "Vzz_axis": "along b"}}}, "structure": {"cell": {"a": 3.949, "b": 12.977, "c": 7.448}, "sites": [["Y", "2a", 0, 0, 0], ["Y", "4d", 0, 0.2032, 0.3907], ["Ir", "2a", 0, 0, 0.5863], ["Ir", "4e", 0.5, 0.1653, 0.0981], ["In", "4e", 0.5, 0.1283, 0.7234], ["Sn", "2b", 0.5, 0, 0.3382]], "relaxed_in": "r²SCAN", "starting_structure": "a calculated one from the Open Quantum Materials Database"}, "ground_state": {"method": "r²SCAN", "program": "dft", "energy_above_hull_meV_per_atom": 2, "magnetic_order": "none"}, "notes_on_the_results": {"notes": ["At Sn, a coarser mesh of k-points changes the quadrupole splitting by 0.01 mm/s.", "By Löwdin's projections, Sn's valence shell holds 1.32 s and 2.82 p electrons, of which the p orbital along the axis of Vzz holds 0.95 electrons, and the two across it 0.94 each on average. These counts move charge from anions to cations, so they compare only between sites with like neighbours, and to about 0.03 electron. In our tests an imbalance of under 0.2 electron followed the gradient poorly. In a few test crystals an s electron was worth about +3.6 mm/s of shift, and a p electron −0.4."]}, "run_times": {"this_property": ["r²SCAN single point with electric field gradients, 2 runs (9 atoms): 16 s (1,040 k-points) and 34 s (2,112 k-points) on 16 vCPUs (AMD EPYC).", "r²SCAN single point (9 atoms, 480 k-points): 47 s on 4 vCPUs (AMD EPYC).", "Together these used 16 vCPU-minutes."]}}